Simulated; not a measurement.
{"formula": "Sr2SnTe2S2", "space_group": "P2_1/m", "property": "refractive index and optical absorption", "method": {"name": "r²SCAN+rVV10 by independent particles, moved to HSE06's gap, without excitons, local fields, phonons or spin–orbit coupling", "program": "dft", "known_error": "In our tests on 54 crystals with direct gaps over 1.2 eV, it missed the refractive index measured below the gap by 3% on average, while Abbe numbers were about a quarter too high, and absorption near the edge was often only half the measured."}, "notes": ["If p, d or f levels of Te form a band edge, spin–orbit coupling mixes them, which can brighten a weak or forbidden transition, though not one that parity forbids, and can shrink the spread between polarisations.", "Coordinates of k are in the reciprocal axes of the conventional cell.", "The remaining notes are on the crystal's structure and ground state.", "Without spin–orbit coupling, a narrow gap in r²SCAN+rVV10 of a compound of Sb, Te, Hg or Tl can be too wide as well as too narrow."], "caution": "Some of these results are doubtful; see the notes after them.", "structure": {"cell": {"a": 7.359, "b": 6.994, "c": 8.563, "beta": 106.45}, "sites": [["Sr", "2e", 0.2117, 0.25, 0.0574], ["Sr", "2e", 0.1758, 0.25, 0.5411], ["Sn", "2e", 0.7519, 0.25, 0.1825], ["Te", "2e", 0.5975, 0.25, 0.4313], ["Te", "2e", 0.5726, 0.25, 0.8619], ["S", "4f", 0.012, 0.4976, 0.7614]], "relaxed_in": "r²SCAN+rVV10", "starting_structure": "a guess, made by putting other elements into a known structure and scaling its cell"}, "values": {"refractive_index_at_long_wavelengths": 2.66, "electronic_permittivity": 7.09, "refractive_index_at_589_nm": 3.41, "refractive_index_at_589_nm_by_polarisation": {"along b": 2.58, "perpendicular to the bc plane": 2.73, "along c": 4.56}, "birefringence_at_long_wavelengths": 0.506, "birefringence_at_589_nm": 1.977, "abbe_number": null, "onset_of_direct_absorption_at_1_per_μm_eV": 1.63, "onset_above_band_gap_eV": 0.7, "onset_of_direct_absorption_at_10_per_μm_eV": 2.16, "direct_absorption_at_589_nm_per_μm": 3.3, "efficiency_of_an_ideal_solar_cell_0.5_μm_thick_by_direct_absorption_percent": 15.4}, "ground_state": {"method": "r²SCAN+rVV10", "program": "dft", "energy_above_hull_meV_per_atom": 85, "magnetic_order": "none"}, "notes_on_the_results": {"notes": ["Every transition is moved up by 0.39 eV, which makes the least direct gap 1.21 eV, as in HSE06. The band gap in HSE06 is 0.94 eV, and without phonons nothing is absorbed between the two.", "The transition across r²SCAN+rVV10's least direct gap, at a point near k = (0.13, 0, 0.01), is weak: its Kane energy 2|p|²/m is 0.09 eV, as a mean over polarisations. The first transition at that point whose mean Kane energy is 1 eV or more lies 0.95 eV higher.", "Direct absorption that is under 1 per μm, but can still matter in a thick piece, begins at the least direct gap of 1.21 eV.", "Some polarisation reaches 1 per μm at 1.48 eV, and at 1.94 eV all of them do, a spread of 0.46 eV. The first polarisation lies along b and the last nearly perpendicular to the bc plane, 90° apart.", "Up to 8 eV, the mean ε₂, smoothed by 0.1 eV, has peaks of 4.9 at 2.4 eV and 9.6 at 5.2 eV.", "Light of 589 nm lies above the direct gap, so the index there is the real part of a complex one, which we haven't tested and which can change fast with the wavelength. The mean index doesn't rise from 656 nm to 486, where it is 3.03 and 2.72, so it has no Abbe number.", "Sunlight (AM1.5G) offers 51.6 mA/cm² above the band gap of 0.94 eV, of which a film 500 nm thick on a mirror, with no reflection at its front, absorbs 26.5 by direct transitions. With only the radiative loss of a perfect absorber with that gap, a film's efficiency would be 15.4%.", "Spin–orbit coupling, which is left out, narrows the least direct gap by 0.08 eV, and may move the onsets by as much.", "The onsets share the error of HSE06's gap. In our tests on 27 semiconductors to which it gave under 1 eV, HSE06 missed the measured gap by 0.2 eV on average.", "The remaining notes are on the crystal's structure and ground state.", "The crystal's relaxation moved far from the starting structure."]}, "run_times": {"this_property": ["HSE06 single point with band energies (14 atoms, 36 k-points, bands at 5 k-points): 38 s on 32 vCPUs (AMD EPYC).", "r²SCAN+rVV10 single point with independent-particle optics, 2 runs (14 atoms, 90 k-points): 25 s (1 k-point for the optics, 43 empty bands) and 7.0 min (95 empty bands, k·p interpolation between the k-points) on 16 vCPUs (AMD EPYC).", "Together these used 2.3 vCPU-hours."]}}